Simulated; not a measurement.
{"material": "amorphous SiO₂", "defect": "interstitial Pt", "method": "These results are calculated by density functional theory, in the hybrid HSE06 unless a key names another functional. The film is modelled by 6 periodic cells, with no surface, which were chosen from 12 for a low energy, a wide gap and few dangling bonds. First the learned potential PET-MAD-S 1.6 quenched them from the melt at about 80 K/ps, with springs to keep hot anions from pairing. r²SCAN then aged each by keeping whichever of over 100 local disturbances lowered it, and r²SCAN+rVV10 relaxed it to zero stress. Plain r²SCAN then relaxed its atoms once more. Each site is a random hollow of a cell. The film only relaxes about the defect, and isn't melted or annealed with it, so an impurity that was there during growth may be bonded otherwise. The search can move the defect by a bond or more, and to another place at each charge. Our plane-wave PAW DFT code relaxed each charge at fixed volume and spin, first in r²SCAN (500 eV) from distorted starts and from the neighbouring charges' structures, and then in HSE06 (450 eV) from the best of those, at the k-point (¼, ¼, ¼), with Γ too for the band edges. Spin–orbit coupling and zero-point motion are left out. Charged cells have Kumagai and Oba's correction, and vertical levels that of Gake et al., both in our own code, with the film's dielectric constants from perturbation theory in r²SCAN, at Γ in one to three of its cells.", "known_error": "In our tests, mostly on vacancies, H and main-group guests in oxides and nitrides, a site's thermodynamic level in HSE06 moved by 0.05 eV in VASP at the same structures (root mean square), by 0.2 in a cell four times as large, and by 0.2 with 60% more starts, which moved a mean of six sites by 0.1. Most hardly moved, and a few by 1 eV or more. Those starts moved HSE06's vertical levels by 0.4 eV, and formation energies in both HSE06 and r²SCAN by 0.2, apart from two sites in Si₃N₄. Where we compared them, HSE06's gaps of such cells lay from about 1.5 eV under measured ones (SiO₂ and AlN) to about 1 over (Nb₂O₅), so whether a level near an edge is in a real film's gap isn't settled.", "check_against_measurements": "In HSE06, eleven vertical levels in amorphous oxides were 0.9 eV from measured absorption, photoemission and detrapping energies (root mean square), which misses our bar of 0.6, though an absorption also has the attraction that these leave out. The error in a change was 1.2 eV, against 2.1 for predicting none. HSE06's thermodynamic levels in two silicate glasses failed against redox potentials in melts: under 80% of pairs were in order, and changes were worse than predicting none. A melt compensates each charge and these cells don't, and the errors follow the defect's charge, by about 1 eV for each unit.", "warnings": ["Some of these results are doubtful; see the notes after them."], "definitions": "A level is the Fermi level at which two relaxed charges are equal in energy, whatever barrier lies between them. A vertical level keeps the atoms of its first charge, and has no attraction between electron and hole. Each method's edges are its own highest filled and lowest empty levels of the same cell with nothing added. They can be tail states, and they and the film's own traps can lie on the miscoordinated atoms that a fast quench leaves. U is the level at which a charge gains an electron less that at which it loses one. It is given only at sites where every carrier is on or beside the defect, and the spin on the Pt changes in both steps with no bond between anions made or broken, so its mean needn't be the difference of the mean levels. A carrier counts as spread if under about half of it lies in a sphere of 15 atoms' volume. So small a cell can't hold a shallow, hydrogen-like state. A state with no unpaired electron is spin-restricted. Each method has its own state of each charge, which is the lowest that it found, except that one with a spread carrier has to be 0.7 eV lower to count, and one with a carrier trapped elsewhere 0.5 eV. Charges that weren't tried can be lower, as the film itself can trap further carriers. A bond is any contact within 0.45 Å of the covalent radii's sum that no third atom bridges at over 80°. Formation energies have the Fermi level at the method's own valence edge, and exchange atoms with fcc Pt. They leave out what the glass itself gained, where undoing the defect shows a gain. If the Pt held all the change, its formal valence would be the charge. An atom's spin or share is that in its Voronoi cell.", "charges_tried": ["+2", "+1", "0", "−1"], "charges_left_out_as_too_large_for_the_cell": ["+4", "+3"], "site": "3 of 6", "place_angstrom": [1.25, 0.7, 4.68], "the_host_cells_atoms_by_number_of_bonds_in_r2scan": {"O": {"2": 72}, "Si": {"4": 36}}, "structure_before_relaxing_made_from_the_r2scan_host": {"lattice_angstrom": [[11.573, 0.278, -0.173], [0.278, 11.647, -0.398], [-0.173, -0.398, 12.012]], "positions_angstrom": {"O1": [11.55, 1.8, 0.83], "O2": [6.22, 11.76, 7.34], "O3": [9.06, 4.94, 7.55], "O4": [9.46, 1.67, 4.5], "O5": [2.82, 9.29, 10.07], "O6": [7.83, 0.16, 9.58], "O7": [5.97, 9.45, 3.18], "O8": [5.04, 8.09, 9.3], "O9": [9.36, 8.62, 0.98], "O10": [10.92, 0.62, 6.37], "O11": [7.13, 5.08, 9.16], "O12": [0.29, 8.32, 0.13], "O13": [6.18, 2.17, 6.28], "O14": [11.46, 4.52, 8.47], "O15": [6.84, 6.25, 6.73], "O16": [9.42, 6.23, 2.07], "O17": [9.95, 2.42, 8.13], "O18": [7.97, 3.73, 5.26], "O19": [4.25, 6.67, 6.3], "O20": [4.4, 7.66, 2.12], "O21": [3.64, 11.32, 11.55], "O22": [7.16, 9.54, 8.37], "O23": [1.06, 10.72, 11.32], "O24": [9.03, 8.34, 3.58], "O25": [0.81, 1.28, 8.5], "O26": [10.84, 4.31, 1.14], "O27": [2.21, 3.88, 9.85], "O28": [11.27, 8.5, 5.04], "O29": [9.69, 3.98, 3.41], "O30": [7.28, 8.12, 10.61], "O31": [9.84, 0.25, 11.17], "O32": [7.1, 7.46, 2.0], "O33": [9.38, 9.54, 9.69], "O34": [6.67, 11.41, 4.75], "O35": [1.03, 6.26, 1.43], "O36": [5.77, 2.05, 1.22], "O37": [2.91, 9.65, 0.79], "O38": [0.55, 5.64, 10.83], "O39": [10.62, 11.47, 8.32], "O40": [3.7, 2.53, 2.79], "O41": [3.81, 9.52, 7.5], "O42": [4.88, 0.26, 3.14], "O43": [10.87, 10.9, 0.81], "O44": [11.3, 9.16, 2.58], "O45": [2.97, 0.24, 9.46], "O46": [2.83, 4.79, 7.46], "O47": [3.2, 2.32, 7.94], "O48": [2.83, 7.27, -0.07], "O49": [8.33, 0.5, 6.56], "O50": [5.54, 6.06, 10.92], "O51": [5.14, 8.74, -0.09], "O52": [2.07, 9.24, 5.57], "O53": [10.55, 3.68, 5.95], "O54": [6.18, 2.53, 3.71], "O55": [4.28, 10.4, 4.9], "O56": [2.76, 7.27, 8.41], "O57": [4.34, 1.89, 10.96], "O58": [8.51, 7.28, 8.47], "O59": [1.81, 7.33, 3.75], "O60": [1.57, 6.69, 6.22], "O61": [5.64, 11.17, 9.85], "O62": [9.91, 10.68, 4.3], "O63": [0.06, 3.0, 11.02], "O64": [4.72, 4.18, 9.17], "O65": [2.75, 4.99, 2.92], "O66": [5.87, 7.0, 4.3], "O67": [11.7, 5.56, 3.37], "O68": [1.82, 3.33, 1.11], "O69": [5.49, 4.56, 5.28], "O70": [2.43, 0.01, 6.89], "O71": [6.23, 3.59, 11.29], "O72": [4.28, 4.17, 0.85], "Si73": [10.28, 3.91, 7.55], "Si74": [9.55, 11.15, 9.48], "Si75": [2.54, 10.13, 11.44], "Si76": [1.23, 6.99, 0.02], "Si77": [10.85, 9.31, 1.02], "Si78": [2.36, 0.97, 8.18], "Si79": [3.82, 8.29, 0.74], "Si80": [5.73, 7.65, 10.69], "Si81": [1.28, 7.89, 5.18], "Si82": [9.57, 0.42, 5.51], "Si83": [10.37, 9.19, 3.91], "Si84": [8.11, 8.6, 9.3], "Si85": [7.85, 5.89, 7.96], "Si86": [3.59, 8.6, 8.82], "Si87": [5.63, 6.13, 5.65], "Si88": [6.75, 11.07, 8.69], "Si89": [8.7, 7.67, 2.13], "Si90": [5.91, 4.7, 10.13], "Si91": [0.65, 4.19, 10.08], "Si92": [2.87, 6.34, 7.09], "Si93": [5.47, 10.8, 3.89], "Si94": [10.89, 1.11, 7.92], "Si95": [5.82, 7.87, 2.92], "Si96": [3.24, 10.19, 6.12], "Si97": [6.72, 0.65, 6.44], "Si98": [4.03, 0.35, 10.66], "Si99": [0.32, 3.05, 0.6], "Si100": [9.45, 3.27, 4.8], "Si101": [10.43, 5.05, 2.49], "Si102": [5.29, 3.13, 0.09], "Si103": [1.47, 5.98, 2.95], "Si104": [3.26, 3.78, 8.63], "Si105": [3.12, 3.77, 1.92], "Si106": [5.14, 1.8, 2.71], "Si107": [6.44, 3.27, 5.12], "Si108": [11.2, 0.36, 0.21], "Pt109": [1.25, 0.7, 4.68]}}, "gap_in_hse06_ev": 7.48, "gap_in_r2scan_ev": 6.37, "levels": [{"charges": "+2/+1", "above_valence_edge_in_hse06_ev": 1.18, "below_conduction_edge_in_hse06_ev": 6.3, "above_valence_edge_in_r2scan_ev": 0.29}, {"charges": "+1/0", "above_valence_edge_in_hse06_ev": 3.25, "below_conduction_edge_in_hse06_ev": 4.22, "above_valence_edge_in_r2scan_ev": 2.25}, {"charges": "0/−1", "above_valence_edge_in_hse06_ev": 5.78, "below_conduction_edge_in_hse06_ev": 1.7, "above_valence_edge_in_r2scan_ev": 4.81}], "vertical_levels": [{"from_charge": "+2", "to_charge": "+1", "above_valence_edge_in_hse06_ev": 2.87, "below_conduction_edge_in_hse06_ev": 4.61}, {"from_charge": "+1", "to_charge": "+2", "above_valence_edge_in_hse06_ev": -0.24, "below_conduction_edge_in_hse06_ev": 7.72, "notes_on_hse06": ["Here it lies within the valence band."]}, {"from_charge": "+1", "to_charge": "0", "above_valence_edge_in_hse06_ev": 5.16, "below_conduction_edge_in_hse06_ev": 2.32}, {"from_charge": "0", "to_charge": "+1", "above_valence_edge_in_hse06_ev": 1.21, "below_conduction_edge_in_hse06_ev": 6.27}, {"from_charge": "0", "to_charge": "−1", "above_valence_edge_in_hse06_ev": 7.98, "below_conduction_edge_in_hse06_ev": -0.5, "notes_on_hse06": ["Here it lies within the conduction band."]}, {"from_charge": "−1", "to_charge": "0", "above_valence_edge_in_hse06_ev": 3.76, "below_conduction_edge_in_hse06_ev": 3.72}], "u_by_charge_in_hse06_ev": {"+1": 2.08, "0": 2.53}, "states_in_hse06": [{"charge": "+2", "unpaired_electrons": 0, "carriers": "on or beside the defect", "lowest_of_the_charges_tried_at_fermi_levels": "below 1.18 eV", "formation_energy_in_r2scan_ev": 1.15, "correction_included_in_hse06_ev": 2.22, "bonds_of_the_added_Pt": "O at 2.03, O at 2.04, O at 2.06, O at 2.40 Å", "other_minima": [{"uncorrected_energy_over_this_in_hse06_ev": 0.65, "unpaired_electrons": 2}], "unpaired_electrons_tried_in_either_method": [0, 2], "starts": {"HSE06": 2, "r²SCAN": 24}, "largest_force_ev_per_angstrom": 0.009, "relaxed_positions_of_atoms_that_moved_over_0.15_angstrom": {"O1": [11.31, 1.86, 0.78], "O4": [9.49, 1.53, 4.41], "O9": [9.45, 8.58, 1.16], "O12": [0.3, 8.48, 0.28], "O13": [6.25, 2.33, 6.27], "O16": [9.28, 6.06, 2.25], "O18": [8.02, 3.73, 4.96], "O24": [9.08, 8.2, 3.71], "O26": [10.74, 4.35, 0.99], "O28": [11.27, 8.47, 5.21], "O29": [9.98, 3.51, 3.22], "O31": [9.81, -0.01, 11.21], "O33": [9.41, 9.45, 9.53], "O35": [0.82, 6.3, 1.48], "O43": [10.92, 11.11, 1.09], "O44": [11.3, 9.29, 2.78], "O48": [2.76, 7.28, 0.1], "O49": [8.31, 0.68, 6.56], "O62": [9.77, 10.58, 4.48], "O67": [11.66, 5.42, 3.36], "O69": [5.53, 4.64, 5.13], "Si77": [10.88, 9.38, 1.24], "Si83": [10.34, 9.12, 4.09], "Pt109": [-1.24, 1.31, 2.73]}}, {"charge": "+1", "unpaired_electrons": 1, "carriers": "on or beside the defect", "lowest_of_the_charges_tried_at_fermi_levels": "above 1.18 eV and below 3.25 eV", "formation_energy_in_r2scan_ev": 1.44, "correction_included_in_hse06_ev": 0.67, "bonds_of_the_added_Pt": "O at 2.07, O at 2.08, O at 2.43 Å", "atoms_with_most_spin": [{"atom": "Pt109", "spin": 0.83}], "unpaired_electrons_tried_in_either_method": [1, 3], "starts": {"HSE06": 1, "r²SCAN": 20}, "largest_force_ev_per_angstrom": 0.01, "relaxed_positions_of_atoms_that_moved_over_0.15_angstrom": {"Pt109": [-1.14, 1.38, 2.84]}}, {"charge": "0", "unpaired_electrons": 0, "carriers": "on or beside the defect", "lowest_of_the_charges_tried_at_fermi_levels": "above 3.25 eV and below 5.78 eV", "formation_energy_in_r2scan_ev": 3.69, "bonds_of_the_added_Pt": "O at 1.99, Si at 2.20, O at 2.21 Å", "unpaired_electrons_tried_in_either_method": [0, 2], "starts": {"HSE06": 2, "r²SCAN": 26}, "largest_force_ev_per_angstrom": 0.016, "relaxed_positions_of_atoms_that_moved_over_0.15_angstrom": {"O1": [11.03, 1.85, 0.49], "O2": [6.92, 12.18, 7.7], "O3": [9.04, 4.7, 7.73], "O4": [9.71, 1.9, 4.26], "O5": [2.4, 9.23, 10.41], "O6": [8.37, -0.03, 10.01], "O7": [5.89, 9.24, 3.66], "O8": [4.77, 8.68, 9.45], "O10": [11.15, 0.7, 6.11], "O13": [6.1, 1.87, 6.06], "O15": [6.87, 6.07, 6.77], "O16": [9.42, 6.39, 1.94], "O17": [10.33, 2.28, 8.1], "O18": [7.93, 3.54, 5.44], "O19": [4.27, 6.57, 6.5], "O20": [4.46, 7.55, 2.26], "O21": [3.88, 11.17, 11.36], "O22": [7.38, 9.69, 8.38], "O23": [1.44, 11.03, 12.21], "O25": [1.04, 0.69, 8.42], "O26": [10.59, 4.24, 1.26], "O28": [11.34, 8.7, 4.98], "O29": [9.36, 4.37, 3.57], "O30": [7.2, 8.12, 10.41], "O31": [10.93, -0.39, 10.63], "O32": [7.1, 7.53, 2.15], "O33": [9.63, 9.22, 9.51], "O34": [6.9, 10.9, 5.37], "O36": [5.68, 2.3, 1.15], "O37": [3.24, 9.67, 1.02], "O38": [0.68, 5.75, 10.77], "O39": [10.58, 11.22, 7.84], "O41": [2.81, 9.52, 7.81], "O42": [4.95, 0.41, 3.04], "O43": [10.69, 10.95, 0.59], "O44": [11.33, 9.26, 2.45], "O45": [3.5, 0.15, 9.18], "O46": [2.59, 4.82, 7.44], "O47": [3.04, 2.32, 7.77], "O48": [2.84, 7.32, 0.11], "O49": [8.56, 0.79, 6.28], "O50": [5.21, 6.26, 10.31], "O51": [5.27, 8.53, 0.0], "O52": [2.21, 9.32, 5.25], "O54": [6.21, 2.76, 3.59], "O55": [4.76, 9.51, 6.04], "O56": [2.8, 7.13, 8.69], "O60": [1.64, 6.99, 6.35], "O61": [6.07, 11.41, 10.03], "O62": [10.01, 10.86, 4.07], "O63": [0.01, 3.21, 11.12], "O64": [4.65, 4.09, 8.93], "O65": [2.56, 4.94, 2.91], "O66": [5.84, 6.7, 4.37], "O68": [1.5, 3.07, 1.35], "O69": [5.4, 4.36, 5.51], "O70": [2.84, -0.05, 6.63], "O71": [5.86, 3.89, 11.29], "O72": [3.83, 4.11, 0.71], "Si74": [10.01, 10.79, 9.3], "Si75": [2.7, 10.16, 11.74], "Si78": [2.59, 0.81, 8.03], "Si79": [3.95, 8.22, 0.88], "Si80": [5.61, 7.8, 10.54], "Si82": [9.79, 0.61, 5.24], "Si83": [10.44, 9.34, 3.81], "Si84": [8.18, 8.52, 9.18], "Si85": [7.85, 5.73, 8.0], "Si86": [3.19, 8.64, 9.12], "Si87": [5.59, 5.95, 5.78], "Si88": [7.23, 11.22, 8.94], "Si90": [5.7, 4.78, 9.95], "Si92": [2.84, 6.39, 7.24], "Si93": [5.52, 10.3, 4.8], "Si94": [11.08, 0.89, 7.71], "Si95": [5.82, 7.73, 3.13], "Si96": [3.24, 9.93, 6.32], "Si97": [6.98, 0.62, 6.53], "Si98": [4.3, 0.33, 10.56], "Si99": [0.06, 3.06, 0.62], "Si101": [10.25, 5.15, 2.52], "Si102": [5.03, 3.26, 0.02], "Si104": [3.14, 3.75, 8.51], "Si105": [2.87, 3.68, 1.94], "Si106": [5.15, 1.95, 2.66], "Si108": [11.35, 0.32, 0.17], "Pt109": [3.84, 0.27, 4.68]}}, {"charge": "−1", "unpaired_electrons": 1, "carriers": "on or beside the defect", "lowest_of_the_charges_tried_at_fermi_levels": "above 5.78 eV", "formation_energy_in_r2scan_ev": 8.5, "correction_included_in_hse06_ev": 0.23, "bonds_of_the_added_Pt": "O at 2.04, Si at 2.18 Å", "atoms_with_most_spin": [{"atom": "Pt109", "spin": 0.71}, {"atom": "O42", "spin": 0.11, "from_the_added_atom_angstrom": 2.0, "bonds": "Si at 1.57, Pt at 2.04 Å"}], "other_minima": [{"uncorrected_energy_over_this_in_hse06_ev": 0.26, "unpaired_electrons": 1}], "unpaired_electrons_tried_in_either_method": [1], "starts": {"HSE06": 2, "r²SCAN": 23}, "largest_force_ev_per_angstrom": 0.023, "relaxed_positions_of_atoms_that_moved_over_0.15_angstrom": {"O1": [11.06, 1.78, 0.61], "O2": [6.91, 12.25, 7.7], "O4": [9.69, 1.82, 4.29], "O5": [2.29, 9.27, 10.37], "O6": [8.26, -0.02, 10.11], "O7": [6.07, 8.65, 4.18], "O8": [4.68, 8.9, 9.51], "O9": [9.2, 8.63, 0.94], "O10": [11.06, 0.68, 6.19], "O11": [7.09, 4.83, 8.89], "O13": [6.03, 1.65, 5.89], "O15": [6.91, 6.09, 6.52], "O17": [10.09, 2.31, 8.11], "O18": [7.95, 3.4, 5.58], "O19": [4.29, 6.48, 6.43], "O20": [4.45, 7.58, 2.26], "O21": [3.7, 11.33, 11.33], "O22": [7.3, 9.78, 8.37], "O23": [1.35, 10.84, 12.32], "O25": [0.84, 0.84, 8.57], "O26": [10.67, 4.16, 1.37], "O29": [9.35, 4.32, 3.65], "O30": [7.14, 8.23, 10.41], "O31": [10.84, -0.38, 10.7], "O32": [7.06, 7.36, 2.14], "O33": [9.55, 9.23, 9.5], "O34": [6.79, 10.69, 5.5], "O35": [0.89, 6.17, 1.44], "O36": [6.01, 2.98, 1.06], "O37": [3.41, 9.65, 0.87], "O39": [10.44, 11.27, 7.92], "O40": [3.92, 2.61, 2.62], "O41": [2.66, 9.61, 7.79], "O42": [5.65, 0.62, 2.19], "O43": [10.58, 10.87, 0.62], "O45": [3.36, 0.37, 9.23], "O46": [2.46, 4.92, 7.46], "O47": [2.8, 2.41, 7.7], "O48": [2.76, 7.3, 0.14], "O49": [8.48, 0.63, 6.23], "O50": [5.3, 6.44, 9.66], "O51": [5.26, 8.12, -0.12], "O52": [2.02, 9.45, 5.21], "O54": [6.36, 2.86, 3.58], "O55": [4.54, 9.63, 6.0], "O56": [2.86, 7.21, 8.64], "O58": [8.3, 7.24, 8.32], "O60": [1.68, 7.09, 6.34], "O61": [5.95, 11.48, 10.0], "O62": [10.05, 10.8, 4.06], "O63": [0.05, 3.12, 11.2], "O64": [4.58, 4.08, 8.74], "O65": [2.57, 4.85, 2.96], "O66": [5.66, 6.16, 4.13], "O68": [1.59, 2.98, 1.39], "O69": [5.4, 4.16, 5.71], "O70": [2.57, 0.05, 6.72], "O71": [5.72, 4.26, 11.09], "O72": [3.77, 4.3, 0.65], "Si74": [9.9, 10.83, 9.37], "Si75": [2.65, 10.17, 11.69], "Si77": [10.69, 9.29, 0.93], "Si79": [3.97, 8.14, 0.83], "Si80": [5.57, 7.85, 10.38], "Si81": [1.3, 8.02, 5.09], "Si82": [9.75, 0.53, 5.26], "Si84": [8.1, 8.59, 9.14], "Si85": [7.84, 5.78, 7.8], "Si86": [3.11, 8.76, 9.07], "Si87": [5.55, 5.76, 5.69], "Si88": [7.14, 11.29, 8.95], "Si90": [5.66, 4.88, 9.61], "Si92": [2.86, 6.45, 7.21], "Si93": [5.48, 10.08, 4.71], "Si94": [10.93, 0.95, 7.78], "Si95": [5.8, 7.47, 3.17], "Si96": [3.04, 10.1, 6.28], "Si97": [6.9, 0.45, 6.51], "Si98": [4.21, 0.48, 10.59], "Si99": [0.13, 2.98, 0.72], "Si101": [10.27, 5.09, 2.6], "Si102": [5.05, 3.59, -0.06], "Si104": [3.02, 3.8, 8.45], "Si105": [2.96, 3.68, 1.92], "Si106": [5.5, 2.17, 2.4], "Si107": [6.42, 3.02, 5.17], "Si108": [11.29, 0.24, 0.25], "Pt109": [4.4, -0.36, 3.49]}}], "notes_on_the_results": {"warnings": ["HSE06 often shares a hole between two O in silica, as at five of our six sites of Al there, where spin resonance finds it on one."]}}